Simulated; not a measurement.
{"formula": "TlNbF6", "space_group": "R-3", "property": "spin–orbit splittings at the band edges", "method": {"name": "r²SCAN with spin–orbit coupling", "program": "dft", "known_error": "In our tests on 11 semiconductors with no atom heavier than tellurium, r²SCAN's split-off energies were typically 5% under the measured ones (in Carrier and Wei, arXiv:cond-mat/0403409), while its gaps are usually too narrow, and its spin splittings have had only one test against measurement (Sakano et al., arXiv:1205.3005)."}, "notes": ["The bands, and so the gap, were made self-consistent with spin–orbit coupling, with no atom moved.", "The crystal has an inversion, which with time reversal keeps every level twofold, so no band's spins are split.", "Coordinates of k are in the reciprocal axes of the conventional cell.", "The remaining notes are on the crystal's structure and ground state.", "The gap of a halide in r²SCAN is typically 25 to 35% too narrow, by our tests."], "caution": "The crystal's structure or ground state is in some doubt; see the notes after the results.", "values": {"r²SCAN_gap_without_the_coupling_eV": 4.54, "r²SCAN_gap_with_the_coupling_eV": 4.48, "valence_top_at": "zone-boundary point k = (0.5, 0, 0.5)", "conduction_bottom_at": "zone-boundary point k = (0.5, 0, 0.5)", "valence_spin_splitting_meV": 0, "valence_spin_splitting_coefficient_α_eV_Å": 0, "conduction_spin_splitting_meV": 0, "conduction_spin_splitting_coefficient_α_eV_Å": 0}, "structure": {"cell": {"a": 5.557, "c": 17.285}, "sites": [["Tl", "3a", 0, 0, 0], ["Nb", "3b", 0, 0, 0.5], ["F", "18f", -0.039, 0.2572, 0.5643]], "relaxed_in": "r²SCAN", "starting_structure": "a calculated one, made by putting other elements into a structure from the Materials Project or the Crystallography Open Database and relaxing it with the learned potential PET-OMat"}, "ground_state": {"method": "r²SCAN", "program": "dft", "energy_above_hull_meV_per_atom": 27, "magnetic_order": "none"}, "notes_on_the_results": {"notes": ["Without the coupling, the conduction edge at the zone-boundary point k = (0.5, 0, 0.5) has three levels within 117 meV. With it, the second pair of levels there lies 97 meV higher than the first, and the third 202 meV higher. The closest fit to one threefold level has a split-off energy of 129 meV, with the reverse of the coupling's sign in p orbitals. That doesn't count as a value, since the fit misses one of the levels by 14 meV.", "Without the coupling, the valence edge isn't a threefold level that lies clear of the other bands, so it gets no split-off energy.", "The remaining notes are on the crystal's structure and ground state.", "The crystal's relaxation moved far from the starting structure.", "The crystal lies 27 meV per atom above another structure of this formula, one from our own calculations in space group R-3 too but with its atoms arranged differently."]}, "run_times": {"this_property": ["r²SCAN+SOC single point with band energies (8 atoms, 4×4×4 k-mesh, with a search for the band edges over many further k-points): 6 s on 16 vCPUs (Intel Xeon)."]}}